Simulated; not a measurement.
{"formula": "ZrInBi", "space_group": "P4/nmm", "property": "plasma frequency and Fermi velocity", "method": {"name": "r²SCAN+rVV10", "program": "The DFT code and BoltzTraP2 26.3.1", "known_error": "In our tests on 28 metals, its plasma frequencies missed the measured ones by 13% in the median and were mostly too high, most of all in the magnets Fe and FeSn, at 1.7 and 2.6 times the measured."}, "notes": ["BoltzTraP2 interpolated the bands from 140 irreducible k-points. The sums over the Fermi surface are at 300 K, without spin–orbit coupling. The plasma frequency is Drude's, unscreened. All electrons are taken to have one mean free path λ, which isn't calculated. Correlations that make electrons heavier are left out."], "values": {"plasma_frequency_eV": 4.11, "rms_fermi_velocity_1e5_m_per_s": 6.31, "resistivity_times_mean_free_path_1e-16_ohm_m2": 18.8, "lowest_plasma_frequency_eV": 3.39, "highest_plasma_frequency_eV": 4.42, "resistivity_times_mean_free_path_along_best_axis_1e-16_ohm_m2": 16.2, "resistivity_times_mean_free_path_along_worst_axis_1e-16_ohm_m2": 27.6}, "structure": {"origin_choice": 2, "cell": {"a": 3.92, "c": 9.998}, "sites": [["Zr", "2c", 0.25, 0.25, 0.0932], ["In", "2c", 0.25, 0.25, 0.4188], ["Bi", "2c", 0.25, 0.25, 0.7871]], "relaxed_in": "r²SCAN+rVV10", "starting_structure": "a calculated one from the Alexandria database"}, "ground_state": {"method": "r²SCAN+rVV10", "program": "dft", "energy_above_hull_meV_per_atom": 87, "magnetic_order": "none"}, "notes_on_the_results": {"notes": ["The plasma frequency is 4.42 eV in the ab plane and 3.39 along c, with a root mean square of 4.11. On their own k-mesh, these sums have 0.42 states per eV and atom at the Fermi level.", "The resistivity times λ is 16.2 × 10⁻¹⁶ Ω m² in the ab plane and 27.6 along c, with a harmonic mean of 18.8."]}, "run_times": {"this_property": ["r²SCAN+rVV10 single point with band energies (6 atoms, 294 k-points, bands at 60 k-points): 11 s on 4 vCPUs (AMD EPYC).", "r²SCAN+rVV10 single point with band energies, 2 runs (6 atoms, 294 k-points): 6 s (bands at 140 k-points) and 8 s (bands at 320 k-points) on 16 vCPUs (AMD EPYC).", "BoltzTraP2, band interpolation and Boltzmann transport, 2 runs (6 atoms, 6 bands): 5 s (60 irreducible k-points) and 5 s (140 irreducible k-points) on 4 vCPUs (AMD EPYC).", "Together these used 5.1 vCPU-minutes."]}}